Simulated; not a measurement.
{"material": "amorphous SiO₂/largely crystalline HfO₂ with an oxide layer of Pm, at 10.9×10¹⁴ cations/cm²", "family": "thinner and thicker dipole layers between amorphous silica and largely crystalline hafnia", "design": {"dopant": "Pm", "codopant": null, "share": 50, "cations": 12}, "added_cations_1e14_per_cm2": {"Pm": 10.88}, "method": "Learned potentials made this structure. NEP89 quenched the two films, and PET-MAD relaxed them, and then, with every mass set to 25 u, melted the middle of the stack at 5000 K, held it at 3200 K for 4.5 ps, cooled it to 1400 K in 9 ps and then to 100 K, and relaxed it. r²SCAN in our DFT code at 500 eV (PAW, Γ point, dipole correction) then relaxed it for up to 12 steps, towards 0.12 eV/Å. Atoms tagged 0 stayed where the potentials put them, and those tagged 2 moved as one body. The undoped stacks' and crystalline oxides' values were calculated beforehand in our DFT code, with the same PAW files. A threshold shift is the vacuum step of a blank, which is the same stack with a layer of HfO₂, less this stack's. The learned potential is poor for open 4f shells, so it melted La in place of Pm, and only the DFT relaxation tells the two apart. There Pm is trivalent, with its 4f electrons held in the core, so their levels are left out of the gap. The blank's layer has as many cations as this one. What HSE06 adds to the blank is taken from a blank with eight. No cell was tested for whether bonds still join the silica to the hafnia.", "check_against_measurements": "At this dose the method failed its check. With La, Al and Y, mean shifts from the blank were 0.37 V off, where predicting no shift gives 0.29, though the three came out in the measured order. From the stack with no layer, which wasn't the check's zero, they were 0.20 V off. The measured values were interpolated or scaled from other doses, and the other elements and quantities are unchecked at this one. No measured shift was compared for Pm.", "limits": "There is no silicon channel, gate metal or fixed charge, and the layer was put at the interface by hand. The potentials have no explicit long-range electrostatics. PET-MAD's energies favour large dipoles more than r²SCAN's do, so it probably exaggerates differences between layers. The slab's free faces can set its gap. The melt's height is fixed by an assumed volume for each oxide, which the added thickness mostly repeats.", "note": "This is one small glass. Its step scatters from glass to glass by 0.6 to 1.2 V, depending on the layer, so only the mean of many is a prediction. A state's shares are as our DFT code divides it among the atoms, and another division would give other shares.", "caution": "Some of these results are doubtful; see the notes after them.", "zero_of_the_shifts": "The blank only adds HfO₂ to HfO₂, which should shift nothing, yet its vacuum step lies 0.41 ± 0.05 V from that of the stack with no layer, for an unknown cause. So the zero of these shifts is unsure by about that much, and those from the blank were mostly more negative than the measured ones.", "threshold_shift_of_all_cells_V": {"mean": -0.833, "standard_error": 0.078, "cells": 128, "mean_from_the_stack_with_no_layer": -0.423}, "r2SCAN": {"vacuum_step_hafnia_less_silica_eV": -0.224, "slab_gap_eV": 3.426, "highest_filled_state_shares": {"Si": 0.0, "O": 0.95, "Hf": 0.0, "Pm": 0.04}, "lowest_empty_state_shares": {"Si": 0.23, "O": 0.66, "Hf": 0.0, "Pm": 0.1}, "threshold_shift_V": -1.205, "largest_force_left_eV_per_angstrom": 0.469, "dopants": {"Pm": {"effective_coordination_number": 5.01, "oxygen_bond_angstrom": 2.343, "share_of_its_oxygens_on_Si": 0.54, "share_of_its_oxygens_on_Hf": 0.28}}, "Si_O_Si_bridges": 41, "oxygens_on_one_Si": 15, "O_O_bonds": 0}, "structure_from_the_learned_potentials": {"cell_angstrom": [10.5, 10.5, 31.0], "elements": "Si Si O O O Si O Si Si O O Si O O Si O O O O O O Si O O Si Si Si Si O O O Si O O O O Si O Si O O O O O Si O O O Si O O Si O Si O O Si O O O Si O Si O O O O O Si O Si O O O O Hf O Hf O Hf O O Hf O Hf Hf O O Hf O O O Hf O Hf O Hf O O O Hf O Hf O Hf Hf O Hf O O O O O O O O O O O O Hf O O O O Hf Hf O O Hf O O O Hf Hf Hf O Hf O O Hf O O O O Pm O Pm O O O Pm O Pm Pm O O O Pm O O O Pm O O O O Pm O Pm Pm O Pm Pm", "tags": "011011000100011110110110101111011001110111111100100100111010000011000100212111112222122221121212211111221112212111212121221212121222212221112211111111111111111111111111111111", "positions_angstrom": [[5.265, 9.789, 6.255], [7.435, 5.866, 9.31], [2.14, 4.476, 22.133], [4.364, 3.748, 6.66], [8.469, 5.226, 10.435], [9.107, 7.468, 17.132], [2.082, 4.79, 7.31], [4.171, 7.804, 8.268], [0.012, 1.104, 6.982], [6.414, 9.063, 11.52], [4.382, 6.175, 7.988], [0.307, 8.926, 5.99], [2.952, 1.602, 7.465], [0.062, 10.211, 19.973], [10.418, 8.646, 11.012], [8.484, 5.551, 13.81], [8.244, 3.124, 12.905], [5.263, 8.869, 7.632], [0.372, 4.783, 11.354], [8.663, 8.249, 15.723], [6.665, 4.502, 8.781], [0.55, 0.182, 12.935], [1.807, 2.93, 9.221], [0.81, 10.486, 6.094], [8.932, 4.04, 14.148], [8.231, 9.89, 6.227], [7.377, 9.195, 15.334], [5.066, 8.161, 11.264], [2.173, 2.486, 14.994], [3.97, 9.353, 11.728], [0.596, 0.721, 8.48], [8.088, 2.315, 11.483], [2.257, 3.532, 12.65], [3.448, 6.298, 5.619], [4.139, 8.991, 5.329], [10.255, 7.466, 12.035], [2.61, 9.886, 11.089], [6.651, 2.898, 10.897], [2.056, 1.378, 8.798], [5.271, 5.549, 16.431], [9.447, 8.385, 9.751], [0.25, 1.735, 13.315], [6.489, 6.729, 10.263], [9.293, 2.749, 10.511], [9.819, 4.303, 10.308], [5.774, 0.76, 13.142], [1.498, 8.148, 5.199], [10.365, 4.466, 8.787], [1.243, 2.984, 13.79], [6.758, 9.815, 5.569], [2.825, 8.132, 7.41], [5.728, 3.531, 9.66], [8.307, 6.558, 8.08], [2.994, 7.885, 5.802], [4.191, 7.912, 9.856], [2.872, 0.495, 9.887], [6.887, 10.26, 12.518], [8.932, 0.849, 6.619], [10.182, 10.119, 11.681], [9.318, 9.075, 5.301], [3.603, 5.219, 6.88], [0.397, 2.699, 6.871], [4.455, 2.186, 7.266], [5.073, 0.924, 6.429], [4.53, 4.121, 10.569], [1.552, 8.745, 10.609], [5.297, 2.321, 8.665], [10.45, 8.149, 7.409], [1.056, 3.74, 7.98], [5.985, 8.447, 15.518], [9.045, 8.014, 8.238], [8.076, 9.159, 7.66], [2.132, 5.652, 25.741], [9.179, 8.655, 18.241], [9.127, 5.651, 25.738], [9.097, 8.82, 20.304], [8.068, 6.297, 17.517], [3.843, 5.698, 21.702], [2.027, 3.238, 18.195], [7.39, 0.803, 21.696], [9.12, 2.842, 25.797], [2.126, 0.401, 25.747], [0.378, 1.693, 25.375], [0.382, 0.439, 23.791], [9.177, 3.42, 20.358], [9.134, 9.53, 24.278], [9.132, 0.402, 25.749], [0.377, 3.166, 23.989], [3.879, 6.941, 25.373], [5.606, 1.767, 21.821], [5.394, 6.986, 21.701], [5.629, 8.091, 25.8], [7.192, 5.815, 21.722], [5.625, 0.401, 25.734], [0.393, 0.799, 21.683], [7.387, 0.434, 23.791], [2.13, 4.279, 24.27], [7.157, 4.834, 20.007], [5.518, 7.438, 18.8], [3.889, 4.573, 20.075], [5.598, 3.199, 20.22], [5.714, 9.765, 22.188], [9.124, 4.276, 24.272], [7.365, 5.688, 23.791], [0.603, 5.884, 21.625], [3.888, 0.609, 21.585], [2.517, 10.109, 18.042], [5.622, 4.281, 24.274], [2.132, 2.843, 25.798], [7.68, 7.496, 20.827], [2.129, 8.093, 25.799], [9.097, 9.822, 22.128], [2.198, 1.814, 21.764], [9.116, 1.937, 21.957], [7.384, 8.412, 23.988], [7.316, 9.995, 20.039], [5.624, 5.649, 25.752], [0.483, 4.712, 20.057], [3.867, 0.432, 23.786], [9.101, 4.88, 21.996], [5.63, 9.523, 24.27], [5.622, 2.841, 25.798], [2.084, 9.832, 22.005], [3.88, 8.408, 23.98], [10.485, 6.75, 16.717], [3.874, 1.692, 25.367], [6.3, 5.681, 18.077], [3.876, 3.156, 23.973], [5.638, 4.435, 22.106], [7.378, 6.941, 25.375], [0.382, 8.412, 23.978], [0.384, 5.689, 23.786], [7.372, 3.161, 23.979], [2.171, 3.203, 20.188], [0.382, 6.945, 25.369], [2.131, 9.529, 24.272], [3.883, 5.685, 23.789], [5.846, 8.552, 20.503], [9.127, 3.327, 18.387], [3.931, 1.987, 19.953], [7.375, 1.695, 25.369], [9.134, 8.091, 25.801], [2.381, 6.922, 21.259], [7.363, 0.059, 16.263], [5.725, 3.666, 18.233], [4.168, 2.312, 12.283], [7.711, 9.633, 13.772], [3.755, 3.63, 16.752], [0.091, 4.092, 14.257], [4.587, 1.303, 16.195], [8.374, 3.403, 15.494], [6.588, 5.358, 12.395], [0.317, 2.219, 20.172], [1.817, 0.307, 16.028], [2.388, 5.721, 11.486], [3.246, 8.791, 15.877], [0.57, 9.663, 14.163], [2.083, 0.351, 12.3], [0.277, 4.205, 17.036], [10.456, 7.467, 20.66], [7.445, 2.182, 20.098], [10.5, 1.48, 16.725], [6.443, 2.049, 15.121], [7.872, 0.747, 11.657], [5.36, 3.685, 13.589], [4.861, 6.948, 12.329], [4.201, 9.663, 20.099], [4.75, 9.731, 17.293], [2.144, 6.614, 13.391], [3.873, 6.868, 15.036], [1.964, 8.772, 19.733], [2.39, 5.254, 16.059], [0.09, 7.16, 14.242], [8.962, 0.991, 18.027]]}, "structure_after_r2SCAN": {"cell_angstrom": [10.5, 10.5, 31.0], "elements": "Si Si O O O Si O Si Si O O Si O O Si O O O O O O Si O O Si Si Si Si O O O Si O O O O Si O Si O O O O O Si O O O Si O O Si O Si O O Si O O O Si O Si O O O O O Si O Si O O O O Hf O Hf O Hf O O Hf O Hf Hf O O Hf O O O Hf O Hf O Hf O O O Hf O Hf O Hf Hf O Hf O O O O O O O O O O O O Hf O O O O Hf Hf O O Hf O O O Hf Hf Hf O Hf O O Hf O O O O Pm O Pm O O O Pm O Pm Pm O O O Pm O O O Pm O O O O Pm O Pm Pm O Pm Pm", "tags": "011011000100011110110110101111011001110111111100100100111010000011000100212111112222122221121212211111221112212111212121221212121222212221112211111111111111111111111111111111", "positions_angstrom": [[5.265, 9.789, 6.255], [7.403, 5.891, 9.303], [2.477, 4.976, 21.728], [4.364, 3.748, 6.66], [8.437, 5.327, 10.458], [9.258, 7.689, 16.811], [2.082, 4.79, 7.31], [4.171, 7.804, 8.268], [0.012, 1.104, 6.982], [6.532, 9.05, 11.397], [4.382, 6.175, 7.988], [0.307, 8.926, 5.99], [2.952, 1.602, 7.465], [0.389, 10.713, 19.598], [10.367, 8.736, 11.06], [8.347, 5.372, 13.9], [8.214, 2.975, 12.964], [5.263, 8.869, 7.632], [0.444, 5.372, 11.138], [8.826, 8.473, 15.385], [6.665, 4.502, 8.781], [0.674, 0.295, 12.836], [1.819, 2.932, 9.212], [0.81, 10.486, 6.094], [8.896, 3.907, 14.223], [8.231, 9.89, 6.227], [7.504, 9.397, 15.151], [5.244, 8.04, 11.152], [2.47, 2.571, 14.532], [4.082, 9.229, 11.649], [0.596, 0.721, 8.48], [8.197, 2.381, 11.428], [2.11, 3.785, 12.395], [3.448, 6.298, 5.619], [4.139, 8.991, 5.329], [9.828, 7.841, 12.247], [2.699, 9.811, 11.093], [6.791, 3.036, 10.868], [2.056, 1.378, 8.798], [5.331, 5.943, 16.071], [9.493, 8.386, 9.738], [0.344, 1.846, 13.152], [6.428, 6.814, 10.196], [9.496, 2.99, 10.7], [9.889, 4.553, 10.326], [5.686, 0.888, 12.625], [1.498, 8.148, 5.199], [10.365, 4.466, 8.787], [1.266, 3.134, 13.61], [6.758, 9.815, 5.569], [2.825, 8.132, 7.41], [5.75, 3.516, 9.683], [8.307, 6.558, 8.08], [2.994, 7.885, 5.802], [4.145, 7.79, 9.852], [2.852, 0.411, 9.842], [6.897, 10.387, 12.218], [8.932, 0.849, 6.619], [10.322, 10.313, 11.545], [9.318, 9.075, 5.301], [3.603, 5.219, 6.88], [0.397, 2.699, 6.871], [4.455, 2.186, 7.266], [5.073, 0.924, 6.429], [4.555, 4.078, 10.62], [1.541, 8.676, 10.742], [5.297, 2.321, 8.665], [10.45, 8.149, 7.409], [1.056, 3.74, 7.98], [6.091, 8.674, 15.24], [9.045, 8.014, 8.238], [8.076, 9.159, 7.66], [2.453, 6.164, 25.344], [9.604, 8.864, 17.868], [9.449, 6.164, 25.341], [9.414, 9.329, 19.834], [8.017, 6.766, 17.233], [4.186, 6.2, 21.314], [2.588, 3.713, 17.82], [7.744, 1.272, 21.282], [9.442, 3.355, 25.4], [2.448, 0.914, 25.35], [0.7, 2.206, 24.978], [0.704, 0.952, 23.395], [9.514, 3.932, 19.948], [9.455, 10.043, 23.881], [9.454, 0.915, 25.352], [0.699, 3.678, 23.592], [4.201, 7.454, 24.977], [5.97, 2.254, 21.436], [5.728, 7.494, 21.332], [5.95, 8.604, 25.404], [7.509, 6.319, 21.308], [5.946, 0.914, 25.337], [0.684, 1.325, 21.28], [7.709, 0.947, 23.394], [2.452, 4.792, 23.873], [7.372, 5.299, 19.62], [5.604, 7.948, 18.438], [4.286, 5.083, 19.693], [5.938, 3.651, 19.85], [6.046, 10.257, 21.785], [9.446, 4.789, 23.875], [7.687, 6.2, 23.394], [0.924, 6.37, 21.199], [4.224, 1.106, 21.211], [2.75, 10.353, 17.718], [5.944, 4.794, 23.877], [2.453, 3.356, 25.401], [7.988, 7.978, 20.363], [2.451, 8.606, 25.402], [9.387, 10.341, 21.723], [2.513, 2.3, 21.392], [9.434, 2.466, 21.552], [7.705, 8.924, 23.592], [7.636, 10.475, 19.605], [5.946, 6.162, 25.355], [0.824, 5.248, 19.589], [4.189, 0.945, 23.389], [9.428, 5.387, 21.563], [5.952, 10.036, 23.873], [5.943, 3.354, 25.401], [2.412, 10.332, 21.651], [4.202, 8.921, 23.584], [10.509, 6.768, 16.364], [4.196, 2.205, 24.97], [6.289, 6.104, 17.758], [4.198, 3.668, 23.576], [5.959, 4.934, 21.741], [7.7, 7.454, 24.978], [0.704, 8.924, 23.582], [0.705, 6.202, 23.39], [7.693, 3.674, 23.582], [2.555, 3.692, 19.818], [0.704, 7.458, 24.972], [2.452, 10.042, 23.875], [4.205, 6.198, 23.393], [6.155, 9.05, 20.11], [9.415, 3.926, 17.989], [4.254, 2.466, 19.634], [7.696, 2.208, 24.973], [9.456, 8.604, 25.404], [2.714, 7.366, 20.76], [7.48, 0.196, 16.171], [5.892, 4.045, 17.831], [3.993, 2.449, 12.406], [7.656, 10.135, 13.657], [4.138, 3.909, 16.169], [0.061, 4.071, 14.276], [4.688, 1.464, 15.824], [8.302, 3.082, 15.467], [6.641, 5.232, 12.448], [0.673, 2.767, 19.78], [2.002, 0.566, 15.806], [2.6, 5.815, 11.349], [3.322, 9.056, 15.51], [0.666, 9.843, 14.12], [2.254, 0.366, 12.287], [0.796, 4.518, 16.785], [10.764, 8.052, 20.474], [7.805, 2.639, 19.65], [10.88, 2.0, 16.477], [6.535, 1.782, 14.662], [7.946, 0.802, 11.343], [5.371, 3.703, 13.641], [5.038, 6.893, 12.319], [4.485, 10.151, 19.736], [4.826, 9.89, 16.982], [2.298, 6.987, 13.069], [4.026, 7.205, 14.649], [2.239, 9.294, 19.584], [2.586, 5.448, 15.482], [0.42, 7.441, 14.145], [8.986, 1.784, 17.44]]}, "notes_on_the_results": {"known_limit": "Where our DFT code holds a lanthanide's 4f shell in the core, it uses pslibrary's PAW files with an added f projector. That projector was set by agreement with VASP, so a repeat in VASP isn't wholly independent. "}, "run_times": ["melt and quench of 2 cells with the learned potential PET-MAD, 64 runs (174 atoms): 4,081 to 6,000 s each on 4 vCPUs (AMD EPYC).", "r²SCAN relaxation in our DFT code, 128 runs (174 atoms): 169 to 997 s each on 16 vCPUs (AMD EPYC, Intel Xeon).", "HSE06 single point in our DFT code, 4 runs (174 atoms): 548 to 1,548 s each on 16 vCPUs (AMD EPYC, Intel Xeon)."]}